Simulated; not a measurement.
{"formula": "Pd5Pt5Cu2", "space_group": "C2/m", "property": "electric field gradients and quadrupole couplings", "method": {"name": "r²SCAN", "program": "our DFT code", "known_error": "These runs use's own PAW data, which differ from the ground state's."}, "notes": ["The gradients are for atoms at rest. Vzz is the tensor's principal value of largest size. A coupling is the size of eQVzz/h, for the isotope's tabulated quadrupole moment Q (Stone, IAEA, INDC(NDS)-0833, 2021). A site's number counts its element's sites in the structure's order.", "Spin–orbit coupling is left out, which can move the gradients at and beside Pt. In our tests it moved some heavy elements' by next to nothing, and Bi's in Bi₂Se₃ by over half."], "caution": "Some of these results are doubtful; see the notes after them.", "structure": {"cell": {"a": 11.662, "b": 3.867, "c": 8.657, "beta": 116.63}, "sites": [["Pd", "2a", 0, 0, 0], ["Pd", "4i", 0.0789, 0, 0.7498], ["Pd", "4i", 0.1683, 0, 0.501], ["Pt", "2d", 0, 0.5, 0.5], ["Pt", "4i", 0.2458, 0, 0.249], ["Pt", "4i", 0.3349, 0, 0.9988], ["Cu", "4i", 0.4168, 0, 0.75]], "relaxed_in": "r²SCAN", "starting_structure": "a calculated one from the Alexandria database"}, "values": {"sites": {"Pd1": {"Vzz_1e21_V_per_m2": 2.15, "asymmetry": 0.1, "isotope": "105Pd", "quadrupole_coupling_size_MHz": 34.3, "highest_NQR_line_MHz": 10.3}, "Pd2": {"Vzz_1e21_V_per_m2": -2.56, "asymmetry": 0.48, "isotope": "105Pd", "quadrupole_coupling_size_MHz": 40.9, "highest_NQR_line_MHz": 11.8}, "Pd3": {"Vzz_1e21_V_per_m2": -1.35, "asymmetry": 0.21, "isotope": "105Pd", "quadrupole_coupling_size_MHz": 21.5, "highest_NQR_line_MHz": 6.39}, "Pt1": {"Vzz_1e21_V_per_m2": -5.18, "asymmetry": 0.38, "Vzz_axis": "towards a neighbouring Cu"}, "Pt2": {"Vzz_1e21_V_per_m2": -2.63, "asymmetry": 0.66, "Vzz_axis": "at 29° to its shortest bond (to Pd)"}, "Pt3": {"Vzz_1e21_V_per_m2": -3.2, "asymmetry": 0.39, "Vzz_axis": "at 70° to its shortest bond (to Cu)"}, "Cu": {"Vzz_1e21_V_per_m2": -0.63, "asymmetry": 0.93, "isotope": "63Cu", "quadrupole_coupling_size_MHz": 3.34, "highest_NQR_line_MHz": 1.89}}}, "ground_state": {"method": "r²SCAN", "program": "our DFT code", "energy_above_hull_meV_per_atom": 22, "magnetic_order": "none"}, "repeats": [{"of": "a calculation of field gradients", "report": ["Electric field gradients at Pt, by VASP in r²SCAN, for the crystal at rest. Vzz is the tensor's principal value of largest size, in 10²¹ V/m², and η its asymmetry. Every atom is held where it was in our DFT code's calculation of the field gradients.", "Pt1: Vzz = −1.31 towards a neighbouring Cu and η = 0.68. A coarser mesh of k-points changes it by 6%.", "Pt2: Vzz = −1.73 towards a neighbouring Pd and η = 0.82. A coarser mesh of k-points changes it by 10%.", "Pt3: Vzz = +0.69 at 22° to its shortest bond (to Cu) and η = 0.07. A coarser mesh of k-points changes it by 13%.", "Of these sites Pt2 counts, since its gradient is the largest.", "Vzz at other sites: Pd1 +1.36, Pd2 −1.94, Pd3 −0.96, Cu +0.59 (with η = 0.99, so of unsure sign).", "Spin–orbit coupling is left out, which can move the gradients at and beside Pt.", "The number of sites follows from the structure, which the repeat holds, so it isn't checked.", "In our repeats of about 150 crystals, VASP's gradients of over 10²¹ V/m² at Os to Hg differed in size from those of our DFT code by a median 19%, and were the larger four times in five."]}], "notes_on_the_results": {"notes": ["At Pt2, a coarser mesh of k-points changes the gradient by 8%.", "By Löwdin's projections in our DFT code, Pt1's d orbitals hold 9.03 electrons, and dxy + dx²−y² − (dxz + dyz)/2 − dz² is −0.13, with z along the axis of Vzz; Pt2's d orbitals hold 9.00 electrons, and dxy + dx²−y² − (dxz + dyz)/2 − dz² is −0.06, with z along the axis of Vzz; Pt3's d orbitals hold 8.99 electrons, and dxy + dx²−y² − (dxz + dyz)/2 − dz² is −0.09, with z along the axis of Vzz. These counts move charge from anions to cations, so they compare only between sites with like neighbours, and to about 0.03 electron. A positive imbalance makes Vzz more positive, but uneven p orbitals, which aren't counted, often outweigh it.", "The gradient at Pd1, Pd2, Pd3, Pt1, Pt2 and Pt3 is what is left of large parts that cancel. In our repeats of gradients over 0.3 × 10²¹ V/m² that passed our other checks, our DFT code's and VASP's sizes differed by over a quarter at 3 of 36 sites of Pd.", "At Pd1, Pd2, Pd3 and Cu, a coarser mesh of k-points may change the gradient by up to a quarter, or by 0.04 × 10²¹ V/m² where it is small.", "We haven't compared a gradient at Pt1, Pt2 and Pt3 with measurement, so the known error doesn't cover it.", "Where the asymmetry is near 1, Vzz's sign and axis say little.", "The remaining notes are on the crystal's structure and ground state.", "Another structure of this formula, one from Alexandria in space group C2/m too but with its atoms arranged differently, lies 6 meV per atom below the crystal."]}, "run_times": {"this_property": ["Our DFT code, r²SCAN single point with electric field gradients (12 atoms, 1,152 k-points): 63 s on 16 vCPUs (Intel Xeon).", "Our DFT code, r²SCAN single point with electric field gradients on a coarser k-mesh as a check (12 atoms, 525 k-points): 84 s on 4 vCPUs (Intel Xeon).", "Our DFT code, r²SCAN single point (12 atoms, 525 k-points): 44 s on 16 vCPUs (Intel Xeon).", "Together these used 34 vCPU-minutes."]}}